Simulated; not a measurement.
{"conductor": "OsSi (CsCl type)", "space_group": "Pm-3m (221)", "shape": "a free-standing wire along [111]", "atoms_in_the_bare_cut's_repeat": "Os14Si14", "nominal_diameter_nm_at_r²SCAN's_lattice": 0.94, "series": ["The wires of OsSi (CsCl type) along [111]"], "about": "The ballistic conductance counts the channels that are open along the current, with the atoms at rest. It's the most that this perfect periodic structure could pass, with ideal contacts, and isn't a resistivity: a real line conducts far less once it's longer than a mean free path, and roughness can scatter its surface's states most.", "method": "Plane-wave PAW DFT in VASP, in r²SCAN, PBEsol, RPBE and PBEsol+SOC, at 450 eV, with the datasets Si and Os, about 11 Å of vacuum and no dipole correction. The structure is r²SCAN's, and in PBEsol and RPBE it's scaled evenly to that method's own bulk volume, without being relaxed again. PBEsol+SOC adds spin–orbit coupling to PBEsol's converged potential, without further self-consistency. The self-consistent run, which gives the work function, has a Gaussian smearing of 0.06 eV, and k-points that span 60 Å or more. In its fixed potential we took the bands and their slopes at 39 k-points in r²SCAN, on a mesh that is 3 times as fine near the Fermi level. Our own script then continued each level linearly across its cell of that mesh, found the chemical potential at 300 K, and averaged the number of open channels over the electrons' energies. The bulk's values are calculated likewise, along the same direction. The nominal diameter and cross-section are those of a cylinder that holds the conductor's atoms at the bulk's mean volume for an atom. The excess energy is at 0 K, over as much of the bulk crystal as its atoms make. 1 fΩ m² is 10⁻¹⁵ Ω m², and one quantum is 77.5 µS.", "structure_found_by": "Of the round cuts of about this diameter through the crystal, we took the one that breaks the fewest bonds for its girth and keeps near the formula, by a count of bonds and not by DFT. It keeps r²SCAN's bulk lattice along its axis, in the shortest repeat. PBEsol relaxed all its atoms, both as cut and from a shaken start with no symmetry. The shaken one ended no lower, to within 9 meV, so r²SCAN then relaxed the other. Longer repeats and other packings weren't searched, so it needn't be the lowest form, and a real wire might reconstruct or break up. r²SCAN's relaxation has 0.1 eV of smearing, and k-points that span 80 Å or more. With those it also tried a start with parallel moments and one with mixed signs. No moment of 0.1 μB stayed that lowers the cell by 3 meV, so the final runs start with no spin. r²SCAN was also searched again with its final run's settings, from parallel and mixed moments, and the lowest settled state is taken if it's over 3 meV lower, in that method alone and with no further relaxation.", "tests": "Our sums gave free electrons' exact conductance within 1% in one, two and three dimensions, but they can miscount at a node or a small gap, usually upwards, unless the mesh there is very fine. Several metals' bulk conductances are within about 1% of those that a second code, our DFT code, gave by another method, and CoSi's and CuAl2's within 3%. A finer mesh moved most tested bulks' by at most about 1%. In six wires, of Cu, Ru, Mo, NiAl, CoSi and NbAs, a cutoff of 600 eV, 5 Å more vacuum or denser k-points in the self-consistent run moved r²SCAN's conductance by at most 1.3%, its excess energy by 0.2% and its work function by 0.09 eV (2%). Two other settings matter more. ", "lab_check": "The conductance hasn't been checked against measurements. The work functions missed our check, on 24 clean faces of ten elements, in films of 1.5 nm or more, against Derry, Kern and Worth's recommended values (as arXiv:1902.07811 quotes them). On average r²SCAN's were 0.28 eV (5.9%) off, PBEsol's 0.20 eV (4.2%) and RPBE's 0.41 eV (8.7%), mostly too low, where our mark was 5%. Their changes between faces were 38 to 43% off, against a mark of 35%, though about 89% had the right sign.", "results": {"r²SCAN": {"ballistic_conductance_along": {"[111]": {"in_quanta_of_2e2_over_h": 6.52, "per_area_of_the_cross_section_per_fOhm_m2": 0.723, "the_bulk's_per_fOhm_m2": 0.47, "over_the_bulk's": 1.54, "quanta_with_the_chemical_potential_shifted_by_eV": {"-0.2": 7.01, "-0.1": 7.48, "+0.1": 5.73, "+0.2": 4.57}, "conductivity_over_the_bulk's_if_all_states_had_one_lifetime": 0.494}}, "density_of_states_at_the_chemical_potential_per_eV_and_atom_of_the_conductor": 0.726, "the_bulk's_density_of_states": 0.127, "work_function_eV": 4.92, "excess_energy_eV_per_atom": 0.797, "excess_energy_per_nominal_surface_J_m2": 2.37}, "PBEsol": {"lengths_scaled_by": 0.9995, "ballistic_conductance_along": {"[111]": {"in_quanta_of_2e2_over_h": 6.76, "per_area_of_the_cross_section_per_fOhm_m2": 0.751, "the_bulk's_per_fOhm_m2": 0.486, "over_the_bulk's": 1.55, "quanta_with_the_chemical_potential_shifted_by_eV": {"-0.2": 6.91, "-0.1": 7.37, "+0.1": 5.63, "+0.2": 4.12}, "conductivity_over_the_bulk's_if_all_states_had_one_lifetime": 0.459}}, "density_of_states_at_the_chemical_potential_per_eV_and_atom_of_the_conductor": 0.89, "the_bulk's_density_of_states": 0.135, "work_function_eV": 4.98, "excess_energy_eV_per_atom": 0.858, "excess_energy_per_nominal_surface_J_m2": 2.55}, "RPBE": {"lengths_scaled_by": 1.0104, "ballistic_conductance_along": {"[111]": {"in_quanta_of_2e2_over_h": 6.89, "per_area_of_the_cross_section_per_fOhm_m2": 0.749, "the_bulk's_per_fOhm_m2": 0.495, "over_the_bulk's": 1.51, "quanta_with_the_chemical_potential_shifted_by_eV": {"-0.2": 6.89, "-0.1": 7.46, "+0.1": 5.52, "+0.2": 4.12}, "conductivity_over_the_bulk's_if_all_states_had_one_lifetime": 0.441}}, "density_of_states_at_the_chemical_potential_per_eV_and_atom_of_the_conductor": 0.941, "the_bulk's_density_of_states": 0.145, "work_function_eV": 4.78, "excess_energy_eV_per_atom": 0.687, "excess_energy_per_nominal_surface_J_m2": 2.0}, "PBEsol+SOC": {"lengths_scaled_by": 0.9995, "ballistic_conductance_along": {"[111]": {"in_quanta_of_2e2_over_h": 5.86, "per_area_of_the_cross_section_per_fOhm_m2": 0.651, "the_bulk's_per_fOhm_m2": 0.343, "over_the_bulk's": 1.9, "quanta_with_the_chemical_potential_shifted_by_eV": {"-0.2": 6.96, "-0.1": 7.25, "+0.1": 4.67, "+0.2": 3.72}, "conductivity_over_the_bulk's_if_all_states_had_one_lifetime": 0.49}}, "density_of_states_at_the_chemical_potential_per_eV_and_atom_of_the_conductor": 0.85, "the_bulk's_density_of_states": 0.122}}, "agreement_on_the_conductance_per_area": {"[111]": {"range_across_methods_as_percent_of_their_mean": 14, "it_is": "above the bulk's in every method"}}, "inside_the_wire": {"about": "In r²SCAN. The shares of the conductance along [111] weigh each state by its projections on the atoms' spheres, which favour d orbitals.", "a_bond_joins_atoms_of_the_ideal_cut_within_A": 3.05, "percent_of_the_bulk's_bonds_lost": 27, "mean_change_in_a_bond's_length_percent": -1.5, "widest_distance_across_between_nuclei_A": 8.5, "percent_of_atoms_that_lost_a_bond": 71, "percent_of_the_conductance_on_those": 86}, "structure_in_r²SCAN": {"repeat_A": [[5.0916, 0.0, 0.0]], "currents'_directions": {"[111]": [1.0, 0.0, 0.0]}, "atoms_A": [["Si", 2.536, 5.538, 7.469], ["Os", 0.01, 5.501, 7.533], ["Si", 4.252, 4.312, 9.592], ["Os", 1.687, 4.349, 9.528], ["Os", 3.395, 6.608, 9.502], ["Si", 0.849, 6.661, 9.533], ["Si", 0.849, 3.189, 7.528], ["Os", 3.395, 3.242, 7.558], ["Si", 4.163, 7.997, 7.437], ["Os", 1.66, 7.856, 7.546], ["Os", 1.66, 4.312, 5.5], ["Si", 4.163, 4.336, 5.323], ["Os", 3.397, 6.639, 5.561], ["Si", 0.811, 6.684, 5.485], ["Si", 2.624, 5.514, 11.738], ["Os", 0.037, 5.538, 11.561], ["Si", 2.624, 1.853, 9.624], ["Os", 0.037, 1.995, 9.515], ["Os", 3.391, 3.211, 11.5], ["Si", 2.592, 9.017, 9.595], ["Si", 0.885, 3.166, 11.576], ["Si", 2.592, 1.957, 5.519], ["Os", -0.02, 8.904, 9.499], ["Os", -0.02, 2.096, 5.569], ["Si", 4.198, 7.893, 11.542], ["Si", 4.198, 0.833, 7.466], ["Os", 1.718, 7.754, 11.492], ["Os", 1.718, 0.946, 7.561]]}, "run_times": ["r²SCAN relaxation of a bulk crystal, in VASP, 2 runs (2 atoms): 11 to 23 s each on 16 vCPUs (AMD EPYC, Intel Xeon).", "r²SCAN bands of a bulk crystal, in VASP (2 atoms): 184 s on 16 vCPUs (Intel Xeon).", "PBEsol relaxation of a bulk crystal, in VASP, 2 runs (2 atoms): 5 to 8 s each on 16 vCPUs (AMD EPYC).", "PBEsol bands of a bulk crystal, in VASP (2 atoms): 75 s on 16 vCPUs (AMD EPYC).", "RPBE relaxation of a bulk crystal, in VASP, 2 runs (2 atoms): 6 to 12 s each on 16 vCPUs (AMD EPYC).", "RPBE bands of a bulk crystal, in VASP (2 atoms): 102 s on 16 vCPUs (AMD EPYC).", "PBEsol bands with spin–orbit coupling of a bulk crystal, in VASP (2 atoms): 356 s on 16 vCPUs (AMD EPYC).", "PBEsol relaxation of a wire, in VASP, 2 runs (28 atoms): 218 to 400 s each on 32 vCPUs (AMD EPYC, Intel Xeon).", "r²SCAN relaxation of a wire, in VASP (28 atoms): 594 s on 32 vCPUs (AMD EPYC).", "r²SCAN single point of a wire, in VASP, 4 runs (28 atoms): 590 to 1,748 s each on 32 vCPUs (AMD EPYC).", "r²SCAN bands of a wire, in VASP (28 atoms): 931 s on 32 vCPUs (AMD EPYC).", "r²SCAN single point of a bulk crystal, in VASP (2 atoms): 39 s on 16 vCPUs (Intel Xeon).", "PBEsol bands of a wire, in VASP (28 atoms): 551 s on 32 vCPUs (AMD EPYC).", "PBEsol single point of a bulk crystal, in VASP (2 atoms): 23 s on 16 vCPUs (Intel Xeon).", "RPBE bands of a wire, in VASP (28 atoms): 932 s on 32 vCPUs (AMD EPYC).", "RPBE single point of a bulk crystal, in VASP (2 atoms): 30 s on 16 vCPUs (AMD EPYC).", "PBEsol bands with spin–orbit coupling of a wire, in VASP (28 atoms): 2,133 s on 32 vCPUs (AMD EPYC)."]}